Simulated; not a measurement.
{"formula": "Ni2PtCu", "space_group": "Cmmm", "property": "Bader charges", "method": {"name": "r²SCAN, with Bader's analysis of the density", "program": "our DFT code", "known_error": "In our tests on over 100 crystals, our DFT code's and VASP's mean charges of an element differed by 0.01 e in the median, and by about 0.3 e at most, in perchlorates, where our DFT code's match a calculation with all the electrons."}, "notes": ["A Bader charge is not an oxidation state: in a salt it's usually smaller, and in an alloy it also counts how the atoms share the space.", "Our own script averages the atoms' charges, and gives any maximum of the density on a bond between two like atoms of a non-metal or metalloid to those atoms.", "Electrons between the atoms, as in an electride, count as an atom's unless the density has a maximum there.", "The values leave out spin–orbit coupling.", "The remaining notes are on the crystal's structure and ground state.", "r²SCAN can give a metal moments that are too large, or that the real one lacks, and can choose the wrong order."], "structure": {"cell": {"a": 5.139, "b": 7.194, "c": 2.627}, "sites": [["Ni", "4e", 0.25, 0.25, 0], ["Pt", "2c", 0.5, 0, 0.5], ["Cu", "2d", 0, 0, 0.5]], "relaxed_in": "r²SCAN", "starting_structure": "a calculated one from the Alexandria database"}, "values": {"mean_charges_e": {"Ni": 0.2, "Pt": -0.58, "Cu": 0.17}, "mean_basin_volumes_Å3": {"Ni": 10.6, "Pt": 16.3, "Cu": 10.9}}, "ground_state": {"method": "r²SCAN", "program": "our DFT code", "energy_above_hull_meV_per_atom": 54, "magnetic_order": "ferromagnetic"}, "run_times": {"this_property": ["Our DFT code, r²SCAN single point with Bader charges (4 atoms, 4,732 k-points, spin-polarised): 56 s on 16 vCPUs (Intel Xeon)."]}}